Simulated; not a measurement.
{"formula": "BiGa2OF7", "space_group": "Imm2", "property": "piezoelectric response", "method": {"name": "r²SCAN, from the Berry phases and stresses of strained cells, the Born charges and the vibrations at Γ, at 0 K", "program": "dft", "known_error": "In our tests of r²SCAN on three crystals like wurtzite, d₃₃ was 2 to 20% from the measured one, and a soft crystal's coefficients, or those whose electrons' and atoms' parts largely cancel, can be much further off."}, "notes": ["The coefficients are the independent ones of one domain, in Voigt's notation, with x along a and y in the plane of a and b. e is for a held strain, and d for a free crystal. Both change sign in the inverted crystal.", "The values leave out spin–orbit coupling.", "The remaining notes are on the crystal's structure and ground state.", "With spin–orbit coupling a gap in r²SCAN is usually too narrow, so it needn't be nearer the real one than the gap without."], "caution": "Some of these results are doubtful; see the notes after them.", "structure": {"cell": {"a": 5.9, "b": 7.218, "c": 7.317}, "sites": [["Bi", "2a", 0, 0, 0], ["Ga", "4c", 0.2466, 0, 0.4572], ["O", "2a", 0, 0, 0.2912], ["F", "2a", 0, 0, 0.6398], ["F", "2b", 0, 0.5, 0.1263], ["F", "2b", 0, 0.5, 0.7893], ["F", "8e", 0.2498, 0.2396, 0.9799]], "relaxed_in": "r²SCAN", "starting_structure": "a calculated one, made by putting other elements into a structure from the Materials Project or the Crystallography Open Database and relaxing it with the learned potential PET-OMat"}, "values": {"largest_longitudinal_e_C_per_m2": null, "largest_longitudinal_d_pC_per_N": null, "largest_shear_d_pC_per_N": null, "size_of_hydrostatic_d_pC_per_N": null, "largest_longitudinal_g_mV_m_per_N": null, "largest_thickness_coupling_k2_percent": null, "largest_shear_thickness_coupling_k2_percent": null, "largest_clamped_film_e31f_C_per_m2": null, "largest_harvesting_figure_GPa": null, "e_C_per_m2": null, "d_pC_per_N": null}, "ground_state": {"method": "r²SCAN", "program": "dft", "energy_above_hull_meV_per_atom": 66, "magnetic_order": "none"}, "notes_on_the_results": {"notes": ["The numbers that follow are only as calculated, and are too unsure to count as results. With the atoms free, the lowest eigenvalue of the elastic constants, which counts a shear's constant twice, is 0.9 GPa. That rests on the vibration at 28 cm⁻¹, a small error in which would change it greatly, so the calculation can't tell whether the crystal is mechanically stable.", "Piezoelectric stress coefficients, with x along a and y in the plane of a and b: e₁₅ = 0.03, e₂₄ = 0.14, e₃₁ = 0.21, e₃₂ = 0.25 and e₃₃ = 0.82 C/m². Strain coefficients, for a free crystal, as calculated but too unsure to count: d₁₅ = 5.9, d₂₄ = 305, d₃₁ = −0.3, d₃₂ = 0.5 and d₃₃ = 8.0 pC/N.", "Elastic constants, with the atoms free and no field: C₁₁ = 172, C₁₂ = 53.9, C₁₃ = 29.9, C₂₂ = 160, C₂₃ = 23.9, C₃₃ = 103, C₄₄ = 0.5, C₅₅ = 5.7 and C₆₆ = 38.3 GPa.", "The longitudinal e is largest in size along c, at +0.82 C/m². Of that, −0.20 comes from the electrons with the atoms held, and +1.02 from the atoms' shifts, to which the vibration at 138 cm⁻¹ (53% F and 43% Bi, by kinetic energy) gives +0.73.", "A plate's most nearly longitudinal thickness vibration has a coupling k² of up to 9.4%, with the plate's normal along c. Along it, the static permittivity with the cell held is 7.2, and the stiffness against stretching is 103 GPa. A shear thickness vibration's k² is too unsure to count as a result, since a small error in the forces would change it by more than a quarter.", "A clamped film's transverse coefficient e₃₁,f is too unsure to count as a result, since a small error in the forces would change it by more than a quarter.", "The strain coefficients d are too unsure to count one by one, since together they would change by more than a quarter with C₁₁, C₂₂, … C₆₆ each 1 GPa stiffer and the vibrations stiffer by their likely error. Most of that change comes from the elastic constants. So stiffened, the largest longitudinal d would be 14.2 pC/N, a plate's largest voltage coefficient g would be 167 mV m/N and the largest shear coefficient would be 31.7 pC/N. The hydrostatic coefficient, which is the polarisation that an equal pressure on all sides gives, is less sensitive, and is 8.2 pC/N in size. For a field along the polar axis, in whichever sense gives the larger result, the least of the three principal strain coefficients is −0.3 pC/N. That is no further from zero than its error of 0.8 pC/N, so its sign isn't settled.", "Those oversensitive figures came out as follows: the shear k² 30.8%, e₃₁,f 1.01 C/m², e₃₁,f²/ε 8.6 GPa, the largest longitudinal d 119.2 pC/N, a plate's largest g 1069.3 mV m/N and the largest shear coefficient 305.1 pC/N.", "The lowest vibration at Γ, at 28 cm⁻¹, is too near zero to tell whether the crystal would distort.", "The remaining notes are on the crystal's structure and ground state.", "Without spin–orbit coupling, a wide gap in r²SCAN of an oxide of Bi is typically within about 10% of the measured edge of absorption."]}, "run_times": {"this_property": ["r²SCAN DFPT Γ-point phonons, permittivity and Born charges with their ground state (11 atoms, 4×4×4 k-mesh, further k-points of its own for the field's response): 53 s on 16 vCPUs (Intel Xeon).", "r²SCAN single point with Berry-phase polarisation, 7 runs (11 atoms, 5×5×5 k-mesh): 10 to 25 s each on 4 vCPUs, summing to 94 s.", "Together these used 20 vCPU-minutes."]}}